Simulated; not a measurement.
{"formula": "Sc6P2SeS3", "space_group": "C2/m", "property": "Bader charges", "method": {"name": "r²SCAN, with Bader's analysis of the density", "program": "our DFT code", "known_error": "In our tests on over 100 crystals, our DFT code's and VASP's mean charges of an element differed by 0.01 e in the median, and by about 0.3 e at most, in perchlorates, where our DFT code's match a calculation with all the electrons."}, "notes": ["Sites are numbered by element in the order of the structure's list, and are given only where an element's atoms differ by 0.05 e or more.", "A Bader charge is not an oxidation state: in a salt it's usually smaller, and in an alloy it also counts how the atoms share the space.", "Our own script averages the atoms' charges, and gives any maximum of the density on a bond between two like atoms of a non-metal or metalloid to those atoms.", "Electrons between the atoms, as in an electride, count as an atom's unless the density has a maximum there."], "values": {"mean_charges_e": {"Sc": 1.66, "P": -1.93, "Se": -1.43, "S": -1.55}, "charges_of_unlike_sites_e": {"S1": -1.61, "S2": -1.53}, "mean_basin_volumes_Å3": {"Sc": 10.8, "P": 26.8, "Se": 27.8, "S": 25.5}}, "structure": {"cell": {"a": 16.311, "b": 3.737, "c": 7.499, "beta": 103.15}, "sites": [["Sc", "4i", 0.1696, 0, 0.5783], ["Sc", "4i", 0.1721, 0, 0.0991], ["Sc", "4i", 0.4951, 0, 0.7315], ["P", "4i", 0.3331, 0, 0.6655], ["Se", "2a", 0, 0, 0], ["S", "2c", 0, 0, 0.5], ["S", "4i", 0.3361, 0, 0.1643]], "relaxed_in": "r²SCAN", "starting_structure": "a calculated one from the Alexandria database"}, "ground_state": {"method": "r²SCAN", "program": "our DFT code", "energy_above_hull_meV_per_atom": 16, "magnetic_order": "none"}, "run_times": {"this_property": ["Our DFT code, r²SCAN single point with Bader charges (12 atoms, 450 k-points): 17 s on 16 vCPUs (AMD EPYC)."]}}